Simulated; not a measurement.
{"formula": "CrTiSe4", "space_group": "P2/m", "property": "relaxed structure and formation energy", "method": {"name": "r²SCAN+rVV10", "program": "dft", "known_error": "On layered crystals in our tests, it missed measured formation enthalpies by 0.08 eV per atom and volumes by 1.9% on average. Its competing phases and elements may have used any of our builds. Put on one zero, their energies agreed within 0.13 meV per atom in nine of ten, but about one magnetic run in fifty ended in another state."}, "notes": ["A learned potential took the relaxation's first steps, and DFT finished it. No distortion of lower symmetry was looked for, except any that an order of spins or orbitals brings, so the crystal may be unstable against one.", "The hull is built from a list of measured and predicted phases of these elements, in the same method. Most of those were relaxed by a learned potential and then loosely by DFT, which in a few left the potential's cell as it was.", "In our tests the cohesive energies of 22 transition metals missed by 0.4 eV per atom on average, and a compound carries its elements' errors in proportion.", "The states at the Fermi level are averaged over about 0.1 eV.", "A label such as Se1 counts that element's sites, in the structure's order.", "The formation energy is relative to antiferromagnetic bcc Cr, ω-Ti (lower in r²SCAN+rVV10 than its usual form) and trigonal Se.", "Without a U, r²SCAN+rVV10 can turn an insulating sulfide or selenide with moments into a metal, as r²SCAN did GaV₄S₈ in our tests, though most such metals had no gap in HSE06 either.", "r²SCAN+rVV10 can give a metal moments that are too large, or that the real one lacks, and can choose the wrong order."], "values": {"formation_energy_eV_per_atom": -0.965, "energy_above_hull_meV_per_atom": 35, "cohesive_energy_eV_per_atom": 4.21, "band_gap_eV": 0.0, "states_at_fermi_level_per_eV_per_atom": 0.36, "unenhanced_sommerfeld_coefficient_mJ_per_K2_per_mol_of_atoms": 0.85, "density_g_per_cm3": 5.29, "volume_Å3_per_atom": 21.75, "magnetic_order": "ferromagnetic", "kind_of_order_is_decided_in_this_method": true, "net_moment_μB_per_formula_unit": 2.43, "dimensions_of_bonding": 2, "is_polar": false, "nearest_neighbours_Å": {"Cr–Se": 2.51, "Ti–Se": 2.52}, "neighbours": {"Cr": "6 Se at 2.51 Å [CrSe₆ octahedron, angles 86 to 94°]", "Ti": "6 Se (2 at 2.52 and 4 at 2.54 Å) [TiSe₆ octahedron]", "Se1": "1 Cr at 2.51 Å and 2 Ti at 2.54 Å", "Se2": "2 Cr at 2.51 Å and 1 Ti at 2.52 Å"}, "shortest_distances_of_other_pairs_Å": {"Cr–Ti": 3.45, "Cr–Cr": 3.52, "Ti–Ti": 3.52}, "lowest_mixture_of_other_formulas": [{"formula": "TiSe2", "space_group": "P-3m1", "share_of_atoms": 0.5, "formation_energy_eV_per_atom": -1.304, "structure_is_from": "the Materials Project"}, {"formula": "Cr2Se3", "space_group": "R-3", "share_of_atoms": 0.417, "formation_energy_eV_per_atom": -0.834, "structure_is_from": "the Materials Project"}, {"formula": "Se", "share_of_atoms": 0.083}], "energy_above_that_mixture_meV_per_atom": 35}, "structure": {"cell": {"a": 5.936, "b": 3.517, "c": 6.569, "beta": 107.88}, "sites": [["Cr", "1a", 0, 0, 0], ["Ti", "1e", 0.5, 0.5, 0], ["Se", "2m", 0.2486, 0, 0.7532], ["Se", "2n", 0.242, 0.5, 0.242]], "relaxed_in": "r²SCAN+rVV10", "before_relaxation": {"source": "a calculated one from the Alexandria database", "space_group": "P2/m", "cell": {"a": 5.92, "b": 3.51, "c": 7.179, "beta": 106.27}, "sites": [["Cr", "1a", 0, 0, 0], ["Ti", "1e", 0.5, 0.5, 0], ["Se", "2m", 0.2537, 0, 0.7722], ["Se", "2n", 0.2326, 0.5, 0.2217]]}}, "notes_on_the_results": {"notes": ["Through its 6 Se, Cr shares edges with 2 Cr and 4 Ti. Through its 6 Se, Ti shares edges with 4 Cr and 2 Ti.", "The strongest bonds, judged by their lengths, form layers, and the shortest contact between those is Se–Se at 3.71 Å.", "Another structure of this formula, one from Alexandria in space group P2/m too but with its atoms arranged differently, lies 10 meV per atom below the crystal. That structure has a formation energy of −0.974 eV per atom and 21.1 Å³ per atom, and is listed with 6 atoms in its primitive cell. On its own mesh of k-points, that structure's gap is zero in r²SCAN+rVV10 (a full calculation may find another magnetic order, and a gap that differs by about 1 eV)."]}, "run_times": {"relaxation_and_ground_state": ["The learned potential PET-OMat, first guess at the structure, which DFT may not use (6 atoms): 9 s on 4 vCPUs (AMD EPYC).", "r²SCAN+rVV10 single point, 2 runs (6 atoms): 13 s (336 k-points, light settings) and 15 s (72 k-points, spin-polarised) on 4 vCPUs (AMD EPYC).", "r²SCAN+rVV10 single point, 23 runs (spin-polarised, light settings): from 7 s (6 atoms, 360 k-points) to 59 s (24 atoms, 96 k-points) on 16 vCPUs, summing to 5.4 min.", "r²SCAN+rVV10 relaxation, 5 runs (spin-polarised): from 11 s (6 atoms, 280 k-points, 2 steps) to 45 s (12 atoms, 336 k-points, 3 steps) on 16 vCPUs, summing to 2.5 min.", "r²SCAN+rVV10 single point with band energies (6 atoms, 672 k-points, bands at 456 k-points, spin-polarised): 22 s on 16 vCPUs (AMD EPYC).", "Together these used 2.2 vCPU-hours."]}}